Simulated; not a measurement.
{"formula": "YF3", "space_group": "P6_3/m", "property": "Seebeck coefficient against doping and temperature", "of": {"carriers": "holes"}, "method": {"name": "Boltzmann equation at a constant relaxation time, on HSE06's bands with spin–orbit coupling, as our own script fitted them to its levels and r²SCAN's", "program": "The DFT code and BoltzTraP2 26.3.1", "known_error": "In our only tests with gaps over 1 eV in r²SCAN, on three oxides and TiCoSb, whose gaps reach 2.2 eV, it fell short of all 14 measured coefficients, typically by a third."}, "notes": ["BoltzTraP2 interpolated the bands from 60 k-points that symmetry leaves distinct, and misses further points near the edges by about 4 meV.", "Each mass is that of one parabolic band with as many holes and the same conductivity or Seebeck coefficient.", "The values without an axis are for grains of all orientations side by side.", "While one sign of carrier conducts, the coefficient depends on how the relaxation time changes with energy, and not on its length. The second set of values has scattering in proportion to the density of states, which in doped crystals missed measurements by more, nearly always falling short, and sometimes had the wrong sign.", "Doping only moves the Fermi level in the static crystal's bands, which is crude at 10²¹ per cm³. Phonon drag and polarons are left out, and whether the crystal can be so doped or so heated isn't calculated.", "The remaining notes are on the crystal's structure and ground state.", "The gap of a halide in r²SCAN is typically 25 to 35% too narrow, by our tests."], "caution": "Some of these results are doubtful; see the notes after them.", "structure": {"cell": {"a": 5.872, "c": 3.576}, "sites": [["Y", "2c", "1/3", "2/3", 0.25], ["F", "6h", 0.4053, 0.0855, 0.25]], "relaxed_in": "r²SCAN", "starting_structure": "a calculated one from the Open Quantum Materials Database"}, "values": {"net_doping_per_cm3": [1e+18, 1e+19, 1e+20, 1e+21], "seebeck_coefficient_microvolt_per_K": {"300 K": [703, 505, 308, 121], "600 K": [807, 609, 411, 221], "900 K": [881, 683, 485, 291]}, "seebeck_coefficient_with_scattering_by_density_of_states_microvolt_per_K": {"300 K": [652, 454, 257, 67], "600 K": [741, 543, 344, 150], "900 K": [806, 608, 410, 214]}, "seebeck_coefficient_by_axis_microvolt_per_K": {"a": {"300 K": [697, 499, 302, 111], "600 K": [798, 599, 402, 212], "900 K": [870, 672, 474, 281]}, "c": {"300 K": [718, 520, 324, 143], "600 K": [826, 628, 430, 240], "900 K": [900, 702, 504, 310]}}, "conductivity_over_relaxation_time_1e18_per_ohm_m_s": {"300 K": [0.0085, 0.085, 0.83, 6.8], "600 K": [0.0043, 0.043, 0.42, 3.7], "900 K": [0.0027, 0.027, 0.27, 2.5]}, "conductivity_over_relaxation_time_by_axis_1e18_per_ohm_m_s": {"a": {"300 K": [0.0092, 0.091, 0.9, 7.1], "600 K": [0.0043, 0.043, 0.43, 3.7], "900 K": [0.0026, 0.026, 0.26, 2.4]}, "c": {"300 K": [0.0072, 0.072, 0.71, 6.2], "600 K": [0.0042, 0.042, 0.42, 3.8], "900 K": [0.0029, 0.029, 0.29, 2.7]}}, "fermi_level_below_the_valence_band_top_eV": {"300 K": [-0.16, -0.1, -0.03, 0.04], "600 K": [-0.38, -0.26, -0.14, -0.02], "900 K": [-0.64, -0.46, -0.28, -0.1]}, "conductivity_mass_in_electron_masses": {"300 K": [3.3, 3.3, 3.4, 4.1], "600 K": [6.6, 6.6, 6.7, 7.5], "900 K": [11, 11, 11, 11]}, "seebeck_mass_in_electron_masses": {"300 K": [5.1, 5.1, 5.0, 4.6], "600 K": [5.7, 5.7, 5.7, 5.8], "900 K": [6.7, 6.7, 6.7, 6.8]}, "highest_power_factor_over_relaxation_time_1e10_W_per_m_K2_s": {"300 K": 12, "600 K": 18, "900 K": 21}, "doping_at_that_power_factor_per_cm3": {"300 K": 5e+20, "600 K": 1e+21, "900 K": 1e+21}, "seebeck_coefficient_at_that_power_factor_microvolt_per_K": {"300 K": 180, "600 K": 221, "900 K": 291}, "gap_of_these_bands_eV": 10.43}, "ground_state": {"method": "r²SCAN", "program": "dft", "energy_above_hull_meV_per_atom": 18, "magnetic_order": "none"}, "notes_on_the_results": {"notes": ["The bands are r²SCAN's, corrected by a fit to HSE06's own levels at 46 k-points. Near the edges the fit misses a point that is left out of it by about 8 meV, on average.", "The bands have a gap of 10.43 eV, against a gap of 8.92 eV in r²SCAN with spin–orbit coupling.", "Within 0.3 eV of their top, the valence bands have maxima at M (3 valleys), at Γ (one valley, 0.16 eV lower), at a point near k = (0.5, 0, 0.37) (6 valleys, 0.16 eV lower), at a point near k = (0.15, 0.19, 0) (6 valleys, 0.17 eV lower) and further off at other points. Here k is in the reciprocal axes of the conventional cell. Near the conduction band's bottom the fit misses one of HSE06's own levels by 26 meV. Valleys with a barrier of under 15 meV between them count as one.", "The highest power factor is sought among the dopings of 10¹⁷ to 10²¹ per cm³ that give the coefficient the carriers' own sign, and leave the Fermi level within 0.5 eV of the gap. At 600 and 900 K it is still rising at one of those limits.", "The remaining notes are on the crystal's structure and ground state.", "The crystal lies 18 meV per atom above another structure of this formula, a measured one (COD 4124705) in space group Pnma."]}, "run_times": {"this_property": ["r²SCAN+SOC single point with band energies, 2 runs (8 atoms, 112 k-points): 7 s (bands at 43 k-points) and 8 s (bands at 54 k-points) on 16 vCPUs (AMD EPYC).", "r²SCAN+SOC single point with band energies, 2 runs (8 atoms, 112 k-points): 10 s (bands at 16 k-points) and 10 s (bands at 3 k-points) on 4 vCPUs (AMD EPYC).", "Gaussian-process model of a hybrid's correction to the bands, 3 runs: 1 to 2 s each on 4 vCPUs (AMD EPYC), summing to 5 s.", "HSE06+SOC single point with band energies, 2 runs (8 atoms, 96 k-points, light settings): 68 s (bands at 12 k-points) and 70 s (bands at 18 k-points) on 16 vCPUs (AMD EPYC).", "BoltzTraP2, band interpolation and Boltzmann transport (8 atoms, 15 bands, 60 irreducible k-points): 9 s on 4 vCPUs (AMD EPYC).", "BoltzTraP2, band interpolation and search for valleys (8 atoms, 15 bands, 60 irreducible k-points): 3 s on 4 vCPUs (AMD EPYC).", "Together these used 43 vCPU-minutes."]}}